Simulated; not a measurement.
{"formula": "NbRu3", "space_group": "Pm-3m", "property": "barrier to an atom's migration", "of": {"atom": "Ru", "mechanism": "interstitial", "path": "the easiest"}, "method": {"name": "r²SCAN in a supercell, on paths from nudged elastic bands in the learned potential PET-MAD", "program": "The DFT code, with UPET 0.3.1 and ASE 3.30 for the paths"}, "notes": ["The barrier is the least energy, above the lowest form of one isolated interstitial, at which the hops that were found join into an endless path. The energy to make the interstitial, its binding to other defects, and zero-point motion are left out.", "The supercell has 64 atoms and repeats every 11.0 Å, with the crystal's lattice held. The interstitial is neutral, since the crystal is a metal.", "The potential's own figures, the hops' lengths and the size corrections come from structures that the learned potential PET-MAD relaxed and DFT didn't. The potential was trained on r²SCAN.", "Each energy has its own size correction, for the strain between the defect and its periodic copies, which the potential finds in a cell of 256 atoms.", "Fixed settings of the search for hops, unless a run says otherwise: BFGS relaxes the defect's forms to 0.015 eV/Å or for 150 steps, whichever comes first. Each hop is first relaxed halfway along, in up to 5 of the roomiest ways past the atoms in between. Only hops that may bear on a barrier, and a few more, get a band, by one of those ways. Another way gets one only if its middle lies below that band's top, so a lower way can be missed. A band starts with 5 to 9 images between its ends, and has springs of 1 eV/Å² and the improved tangent. FIRE moves it to 0.3 eV/Å or for 25 steps, and then, with its top image climbing and looser limits for the others, to 0.04 eV/Å or for 80 steps. A band that passes a resting place is split there. A top image that hasn't settled is then moved on its own, by BFGS. A hop is given up if its ends relax to other places, if over 0.12 eV/Å is left on its top image, or if an atom jumps over 2.2 Å between images. In a larger cell BFGS relaxes each form and saddle to 0.01 eV/Å or for 110 steps, with a saddle kept from moving along its unstable mode, or along its band if none is found. It counts as lost there if its fastest atom's distance to one of its 4 nearest neighbours changes by over 0.3 Å. Any band still running 120 minutes into the search is stopped, and so is any relaxation at 180 minutes.", "Fixed settings of the denser bands in PET-MAD: up to 12 hops that still have no saddle, and may decide the easiest path or the barrier that was asked for, get such bands from two starts, and keep the lower. Those have 7 to 35 images between their ends, whatever number the run has set, and springs of 5 eV/Å². FIRE moves them whole for up to 250 steps, and only then do their top images climb, by BFGS. They are given up 220 minutes into the search, and in this potential the search's other two limits on time are 180 minutes longer than usual.", "Fixed settings of DFT's correction of a hop: it takes up to 10 quasi-Newton steps, which start from the potential's force constants and move no atom over 0.2 Å. They end once the next is predicted to change the energy by under 0.02 eV, or 0.06 after the last that is allowed, and that change is added. A saddle whose first forces reach 0.15 eV/Å (rms) is also tested by a step off it, if any step is left.", "The remaining notes are on the crystal's structure and ground state.", "A real form can lie above another if it is made at high pressure or temperature. DFT can also misrank two forms, as r²SCAN puts rutile above anatase, and hcp Co above bcc."], "caution": "The crystal's structure or ground state is in some doubt; see the notes after the results.", "structure": {"cell": {"a": 3.872}, "sites": [["Nb", "1a", 0, 0, 0], ["Ru", "3c", 0, 0.5, 0.5]], "relaxed_in": "r²SCAN", "starting_structure": "a calculated one from the Materials Project"}, "values": {"barrier_eV": 0.56, "path_crosses_the_crystal": "in all three directions", "hops_calculated_in_DFT": [{"between": "two like forms of the interstitial", "atoms_move_by_Å": [1.14, 1.12, 1.12], "saddle_above_the_lowest_form_eV": 0.56}], "neighbours_of_the_atom_that_moves_farthest": {"at_the_limiting_saddle": "6 Ru at 2.30 to 2.56 Å and 2 Nb at 2.89 Å", "nearest_other_atom_there": "Nb at 3.46 Å"}, "size_correction_in_the_barrier_eV": -0.09, "by_the_learned_potential_alone": {"barrier_eV": 0.37, "energies_along_the_limiting_hop_without_size_correction_eV": [0.0, 0.1, 0.34, 0.45, 0.33, 0.1, 0.01], "limiting_hop_bows_by_Å": 0.2}}, "ground_state": {"method": "r²SCAN", "program": "dft", "energy_above_hull_meV_per_atom": 46, "magnetic_order": "none"}, "notes_on_the_results": {"notes": ["As the potential relaxes it, without DFT, the interstitial is a pair of Ru atoms 2.24 Å apart, in place of one on a site of Ru.", "On the potential's interstitial and saddle, r²SCAN found forces of 0.22 eV/Å (rms). Relaxing them in r²SCAN moved atoms by up to 0.07 Å. That took 1 step for the interstitial and 1 step for the saddle.", "In the supercell the potential has 0.45 eV for the saddle that limits its own easiest path, and on the same structures, with no atom moved, a second potential, PET-OMat, has 0.67 eV.", "The search follows a limited number of forms and hops, and can miss a lower path. Of 2 candidate hops, 1 was followed to a saddle. The search dropped 1 of the 2 beforehand, for lying over about 5 eV halfway or for sliding to another resting place.", "The remaining notes are on the crystal's structure and ground state.", "Another structure of this formula, one from our own calculations in space group C2/m, lies 40 meV per atom below the crystal."]}, "run_times": {"this_property": ["The learned potential PET-MAD, relaxations and nudged elastic bands for an interstitial's hops, then single points of the smaller cell in PET-OMat (65 atoms, at least 1 path, minima and saddles relaxed again with 257 atoms): 71 s on 16 vCPUs (Intel Xeon).", "The learned potential PET-MAD, finite-difference Hessian to precondition DFT's steps, 2 runs (65 atoms): 1.8 min each on 4 vCPUs (AMD EPYC).", "r²SCAN single point, 5 runs (65 atoms, 4×4×4 k-mesh): 29 s to 3.5 min each on 16 vCPUs (AMD EPYC), summing to 7.6 min.", "Together these used 2.6 vCPU-hours."]}}